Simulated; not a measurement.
{"formula": "GdIrZn4", "space_group": "F-43m", "property": "refractive index and optical absorption", "method": {"name": "r²SCAN by independent particles, moved to HSE06's gap, without excitons, local fields, phonons or spin–orbit coupling", "program": "dft", "known_error": "We have no test on magnets, and in our tests on 54 other crystals with direct gaps over 1.2 eV, it missed the refractive index measured below the gap by 3% on average."}, "notes": ["In a magnet one shift for all transitions is crude, and those within an ion's own shell, which colour many such crystals, are missing. Its magnetic order, with its orbitals, has less symmetry than the given structure, and so adds to any difference between polarisations. Domains, or warmth, would average that part out. r²SCAN misplaces the f levels of Gd, so the transitions from or to them are unreliable.", "The onsets share the error of HSE06's gap. In our tests on nine compounds of Pd, Pt or Ir without moments, none an oxide, fluoride or chloride, HSE06 missed the measured gap by 0.3 eV on average, either way.", "The remaining notes are on the crystal's structure and ground state.", "In an intermetallic compound, boride, carbide or silicide of a transition metal, the gap in r²SCAN can be too wide as well as too narrow.", "r²SCAN can choose the wrong magnetic order, or give one to a crystal that really has none."], "caution": "Some of these results are doubtful; see the notes after them.", "structure": {"cell": {"a": 7.189}, "sites": [["Gd", "4a", 0, 0, 0], ["Ir", "4c", 0.25, 0.25, 0.25], ["Zn", "16e", 0.6237, 0.6237, 0.6237]], "relaxed_in": "r²SCAN", "starting_structure": "a calculated one from the Open Quantum Materials Database"}, "values": {"refractive_index_at_long_wavelengths": 4.64, "electronic_permittivity": 21.6, "refractive_index_at_589_nm": 6.34, "abbe_number": null, "onset_of_direct_absorption_at_1_per_μm_eV": 1.26, "onset_above_band_gap_eV": 0.31, "onset_of_direct_absorption_at_10_per_μm_eV": 1.55, "direct_absorption_at_589_nm_per_μm": 49, "efficiency_of_an_ideal_solar_cell_0.5_μm_thick_by_direct_absorption_percent": 22.3}, "ground_state": {"method": "r²SCAN", "program": "dft", "energy_above_hull_meV_per_atom": 2, "magnetic_order": "antiferromagnetic"}, "notes_on_the_results": {"notes": ["Every transition is moved up by 0.30 eV, which makes the least direct gap 1.26 eV, as in HSE06. The band gap in HSE06 is 0.96 eV, and without phonons nothing is absorbed between the two.", "The transition across r²SCAN's least direct gap is allowed: its Kane energy 2|p|²/m is 2.51 eV, as a mean over polarisations.", "Up to 8 eV, the mean ε₂, smoothed by 0.1 eV, has peaks of 33 at 2.7 eV and 24 at 4.1 eV.", "Light of 589 nm lies above the direct gap, so the index there is the real part of a complex one, which we haven't tested and which can change fast with the wavelength. The mean index doesn't rise from 656 nm to 486, where it is 6.03 and 5.36, so it has no Abbe number.", "Sunlight (AM1.5G) offers 50.6 mA/cm² above the band gap of 0.96 eV, of which a film 500 nm thick on a mirror, with no reflection at its front, absorbs 36.7 by direct transitions. With only the radiative loss of a perfect absorber with that gap, a film's efficiency would be 22.3%. With so indirect a gap a real film also absorbs with a phonon's help, as silicon does, and could be far more efficient.", "The order of its spins splits polarisations that the given structure makes alike, so the spread of the onsets is unsure, and the birefringence may owe something to that order."]}, "run_times": {"this_property": ["HSE06 single point with band energies (12 atoms, 32 k-points, bands at 2 k-points, spin-polarised): 44 s on 16 vCPUs (Intel Xeon).", "PBEsol+U single point (12 atoms, 16 k-points, spin-polarised): 7 s on 4 vCPUs (Intel Xeon).", "HSE06 single point (12 atoms, 32 k-points, spin-polarised): 27 s on 16 vCPUs (Intel Xeon).", "r²SCAN single point with independent-particle optics (12 atoms, 256 k-points, 156 bands, k·p interpolation between the k-points, spin-polarised): 5.7 min on 4 vCPUs (Intel Xeon).", "r²SCAN single point with independent-particle optics (12 atoms, 256 k-points, 1 k-point for the optics, 51 empty bands, spin-polarised): 2.5 min on 4 vCPUs (Intel Xeon).", "Together these used 52 vCPU-minutes."]}}